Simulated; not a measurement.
{"formula": "Cs5Nb2S4Cl9", "space_group": "Immm", "property": "point defect", "of": {"defect": "Br on Cl's site", "site": ["Cl", "2b", 0, 0.5, 0.5]}, "method": {"name": "r²SCAN+rVV10 supercell at one k-point, searched from several starting structures in PBEsol, corrected for its size, and set against HSE06's band edges", "program": "VASP 6.6.1, with our DFT code for the band edges and the permittivity, and pydefect 0.10.1 for the correction"}, "notes": ["Charges from +2 to −2 were calculated, in a supercell of 60 atoms whose images lie 10.3 Å apart. There, at one mean-value k-point, away from Γ, VASP relaxed 17 defect structures with PBEsol, and then, with r²SCAN+rVV10, the best at each charge that the defect held. A relaxation stops, often at its first step in the second functional, once it is predicted to gain under 4 meV more in the first or 8 meV in the second, and that gain is counted. One that runs out of steps may have up to 50 meV left. The size correction (after Kumagai and Oba) uses a static permittivity of 5.6 to 6.2 by axis. Of three sites it is on the one that is lowest at a charge of 0, by 0.14 and 0.15 eV in PBEsol. Its other charges were started only there, and on another site its levels may differ.", "Br₂ and Cl₂ are taken as no richer than at 1000 K and 1 bar, and all else is at 0 K.", "An electron that might trap itself beside it wasn't sought. Only the nearest neighbours are listed, so longer bonds may be left out. HSE06 often makes so wide a gap too narrow, by a few tenths of an eV or, in the widest, by over 2 eV, so levels may lie further from one edge or both than is given, and one just inside the true gap may be missed. The edges' error also passes into the formation energies of charged states, and of those with a shallow or localised carrier.", "The remaining notes are on the crystal's structure and ground state.", "The gap in r²SCAN+rVV10 is typically 20 to 30% too narrow, by our tests."], "caution": "Some of these results are doubtful; see the notes after them.", "values": {"host_band_gap_eV": 2.69, "stable_charges": [0], "transition_levels": [], "formation_energy_with_fermi_level_at_valence_band_top_eV": {"0": 0.17}, "formation_energy_with_fermi_level_in_mid_gap_eV": 0.17, "growth_for_these_energies": {"favours_the_defect": "most", "chemical_potentials_from_elements_at_0_K_eV": {"Br": -1.08, "Cl": -1.48}, "in_equilibrium_with": ["Br₂ gas at 1000 K and 1 bar", "solid CsCl from the Materials Project", "solid NbS₃ from the Materials Project", "solid Cs₂NbSCl₅ from Alexandria"]}}, "structure": {"cell": {"a": 7.167, "b": 10.336, "c": 16.25}, "sites": [["Cs", "2a", 0, 0, 0], ["Cs", "8l", 0, 0.2798, 0.3369], ["Nb", "4j", 0.5, 0, 0.4106], ["S", "8n", 0.2475, 0.4029, 0], ["Cl", "2b", 0, 0.5, 0.5], ["Cl", "8l", 0, 0.254, 0.1295], ["Cl", "8m", 0.2596, 0, 0.2962]], "relaxed_in": "r²SCAN+rVV10", "starting_structure": "a calculated one from the Materials Project"}, "ground_state": {"method": "r²SCAN+rVV10", "program": "our DFT code", "energy_above_hull_meV_per_atom": 0, "magnetic_order": "none"}, "notes_on_the_results": {"notes": ["Aligned by the mean electrostatic potential, HSE06's valence-band top lies 0.41 eV below r²SCAN+rVV10's, and its conduction-band bottom 0.42 eV above r²SCAN+rVV10's, whose gap is 1.86 eV with the supercell's settings. Unless it is said below, a deep level stays put while those edges move, so its depth changes by that edge's shift.", "At a charge of 0, it has 6 Cs at 3.53 to 3.67 Å, where Cl had 6 Cs at 3.49 to 3.58 Å. At a charge of +1 the defect has the localised hole. It is shared by two Nb that were already bonded, and hold 39% of its orbital each. Their bond lengthens from 2.91 to 3.11 Å. The first Nb's 4 bonds to S, of 2.51 Å, lengthen by 0.02 Å, and its 4 bonds to Cl, of 2.54 to 2.63 Å, shorten by between 0.03 and 0.08 Å.", "The following capture's numbers are only for information, and aren't settled, since the energy of one of its two charges isn't. At a charge of +1 the defect can capture an electron from the conduction-band bottom, which frees 2.25 eV. The atoms then move, by 3.3 amu^½ Å in mass-weighted distance, and give 0.54 eV to phonons, so the emission peaks at 1.70 eV. Of that relaxation, 0.20 eV is the correction for the cell's size, mostly for the ions' polarisation beyond it. The motion and its forces are only those within the cell. By the forces that set off that motion, the phonons' mean energy is 33 meV, and so the Huang–Rhys factor is 17. That makes the band 0.31 eV wide at half its height in the cold, and 0.42 eV at 300 K. The two states' parabolas cross 1.3 eV up, which is the classical barrier to capture without light. Any error in HSE06's gap passes into these energies.", "A hole traps itself beside it by 0.44 eV, and in the perfect crystal by 0.40 eV, so the defect hardly binds it, and the energy and levels at a charge of +1 aren't counted.", "These numbers aren't settled, and are only for information. With the Fermi level at the valence-band top, the formation energy came out at −0.27 eV at a charge of +1. A localised carrier's energy is from an orbital of the distorted cell without it, and moves with its band edge from r²SCAN to HSE06. Counted from the valence-band top, the runs put the level (+1/0) at 0.44 eV."], "on_the_method": {"known_error": "This sort of defect wasn't checked systematically, but donors' levels deeper than 0.1 eV were 0.4 eV from measured ones on average, and anion vacancies' 0.6 eV; formation energies were 0.5 eV off for Schottky and Frenkel pairs, nearly all in halides, and a like calculation of neutral oxygen vacancies was 0.8 eV off."}}, "run_times": {"this_property": ["Our DFT code, r²SCAN single point, 2 runs (20 atoms): 14 s (24 k-points) and 35 s (72 k-points) on 4 vCPUs (AMD EPYC).", "Our DFT code, r²SCAN single point with band energies, 2 runs (20 atoms, 24 k-points): 12 s (bands at 24 k-points) and 25 s (bands at 35 k-points) on 16 vCPUs (AMD EPYC).", "Our DFT code, HSE06 single point (20 atoms, 32 k-points): 1.7 min on 32 vCPUs (Intel Xeon).", "Our DFT code, r²SCAN single point with band energies (20 atoms, 45 k-points, bands at 4 k-points): 16 s on 4 vCPUs (AMD EPYC).", "Our DFT code, r²SCAN DFPT Γ-point phonons, permittivity and Born charges with their ground state (20 atoms, 24 k-points, further k-points of its own for the field's response): 68 s on 16 vCPUs (AMD EPYC).", "pydefect, finite-size charge corrections, 23 runs: 2 to 4 s each on 4 vCPUs (AMD EPYC), summing to 67 s.", "Its runs, timed or not, include those on the perfect crystal, and any on an element, but not those behind its hull of competing phases."]}}